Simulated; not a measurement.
{"fragment": "Ru(CH2CHCHCH2)(PhEt)", "formula": "RuC12H16", "covered_by": "H*, 12 in the cell, or 7.5 a nm²", "abbreviations": {"PhEt": "ethylbenzene, C8H10"}, "face": "Ru(0001)", "about": "Part of a network of reactions for the thermal atomic layer deposition of Ru on itself. The slab was cut from the crystal at rev-vdW-DF2's lattice (a = 2.711, c = 4.276 Å), and is 6.4 Å thick, with its lowest 50% of atoms held. In rev-vdW-DF2's tests of this slab with Cl, CO and an adatom, a finer k-mesh than the energies' moved an energy of adsorption by up to 0.01 eV (0.5%), a wider cell (where the site was the same) by 0.01 eV (0.6%), and more held layers by 0.07 eV (3.3%), where the percentages are of those energies' mean size.", "method": "Plane-wave PAW DFT in our DFT code. rev-vdW-DF2 made the structures and vibrations, from starts that learned potentials proposed, and r²SCAN+rVV10, optB88-vdW and RPBE are single points on those structures. optB88-vdW is close kin to rev-vdW-DF2, so their agreement shows little. RPBE has no dispersion, so it binds large fragments too weakly, to the slab and to each other. A star marks what is adsorbed. Energies are electronic, with no zero-point energy unless they say so. PET-MAD ran with D3 dispersion. The slab is Ru100, with its lowest 50 atoms held, in a cell of 1.59 nm² by 27.5 Å, with a dipole correction. Its k-mesh is 2×2 shifted for structures and 3×3 shifted for energies, which are extrapolated from a Gaussian smearing of 0.2 eV. Each energy had a search for lower electronic states. rev-vdW-DF2's also tested for a magnet, and the other methods have spin only where it found one. In a bond or a structure the slab's atoms are marked (s) and the layer's (l), and z is from the slab's highest atom under the layer alone. Atoms count as bonded within 1.22 times the sum of their covalent radii plus 0.1 Å, and hollows of different stacking aren't told apart. Wavenumbers are with the slab held still, so by the reduced mass the stretch of a bond to one of its atoms is too low, by up to about half where that atom is much the lighter. The layer is held still too, so the stretch of a heavy atom's bond to one of its light atoms can be several times too low. The layer's copies are spectators, and whatever the equation names is added to them. Every structure has that same count, which stay whole on the slab but are arranged anew, and its energy is taken against the layer alone, as its own search arranged it, which needn't be the lowest way. What is added can squeeze the spectators into the rest of a small cell, which can cost more than on a wide face at this coverage. Only a metal atom that is added, bare or in a complex, may bond to spectators, and not if one of its ligands is their like. Any other bond to one counts as another species, and so as another step. Whether such a layer would form, or last at a process's temperature, isn't tested here.", "the_layer_alone_in_rev-vdW-DF2": {"copies_by_their_bonds": {"H to 3 Ru": 12}}, "known_errors": ["Against 9 binding energies of H, O and small molecules on Ru, Rh and Ir, derived from measurements, the mean absolute error was 0.33 eV (29% of the mean size) in rev-vdW-DF2, 0.49 (43%) in r²SCAN+rVV10, 0.33 (29%) in optB88-vdW and 0.29 (25%) in RPBE. In rev-vdW-DF2, all of them were too strong. RPBE's error is mostly that of NH₃ and two alkanes, which it binds too weakly or not at all. In rev-vdW-DF2, 7 differences between them of over 0.2 eV (0.61 on average) were 25% off, and 100% had the right sign. So rev-vdW-DF2 missed our pass mark (0.2 eV and 25%, with differences under 50% off and 85% right in sign). Trends between faces are barely tested. No measured case had a halogen, a precursor or a large ligand, or was on Mo or a compound.", "In all 26 whole reactions that were checked against tabulated enthalpies (of metal halides, carbonyls and RuO₄), all four methods put the way from the gaseous precursor to the film too far uphill, by a mean 1.6 to 1.9 eV a molecule (47% to 57% of the mean size). Their spread doesn't show this error, and how it's shared among the steps is unknown.", "That check is of clean faces. Among spectators only two values were checked, water's binding among O on Ru and CO's barrier to burning among O on Rh (with 0.44 of a layer, against the measured 0.5), and the mean absolute error was 0.18 eV (20% of the mean size) in rev-vdW-DF2, 0.33 (37%) in r²SCAN+rVV10, 0.18 (21%) in optB88-vdW and 0.27 (30%) in RPBE. These are too few for a pass.", "A lower arrangement may exist. A fragment that is no step's reactant has seldom had such a start.", "Of 161 random states and tops on covered faces, a search twice as long from another seed found one lower by over 0.1 eV for 29 (18%), by 1.12 eV at most, and only a higher one for 25. It found one for 1 of the 2 that had none.", "In 14 random cases with no spin in the narrower cells, VASP's r²SCAN+rVV10 gave the saddles' heights over their two ends within 0.008 eV of this program's on average (1.0% of their mean size), and 0.04 eV at worst."], "search": "The learned potential PET-MAD relaxed 56 starts, and then 32 changes to the lowest. The starts brought the free molecule down onto the layer or into a hole in it, or took its poses from the clean face, so a lower form may lie behind a barrier. One more had DFT's state on the clean face, held while the spectators settled. Some were set aside, as it broke up (3 starts). Another learned potential relaxed the lowest again. DFT relaxed 7 of the proposed structures.", "reaction": "Ru(CH2CHCHCH2)(PhEt)(g) → Ru(CH2CHCHCH2)(PhEt)*", "its_energy_eV": {"covered": {"rev-vdW-DF2": -3.21, "r²SCAN+rVV10": -3.68, "optB88-vdW": -3.13, "RPBE": -0.33, "range": "3.35 eV, 129% of their mean size (0.55 eV without RPBE)", "signs": "agree"}, "clean": {"rev-vdW-DF2": -3.52, "r²SCAN+rVV10": -4.01, "optB88-vdW": -3.41, "RPBE": -0.74}}, "rise_from_the_clean_face_eV": {"rev-vdW-DF2": 0.31, "r²SCAN+rVV10": 0.33, "optB88-vdW": 0.28, "RPBE": 0.41, "range": "0.13 eV, 39% of their mean size (0.05 eV without RPBE)", "signs": "agree"}, "entrance": "PET-MAD pressed the molecule through the layer onto the slab and lifted it off in several ways, and DFT relaxed only the highest point of the lowest one or two, with the height of its centre held and springs that keep its bonds from stretching far, which can raise it. A point whose layer then moved by over 0.8 Å is passed over, so the easiest way in may be lower. It lay 2.9 Å from the slab, and at -0.65 eV against the free molecule in rev-vdW-DF2. So no clear barrier over the gas was seen, but the potential may hide one further in.", "in_rev-vdW-DF2": {"bonded": "Ru to 3 Ru; C to 1 Ru (×6)", "bonded_on_the_clean_face": "Ru to 3 Ru; C to 1 Ru (×6)", "bonds_to_the_slab_Å": {"Ru1–Ru(s)": [2.53, 2.6, 2.61], "C19–Ru(s)": [2.38], "C20–Ru(s)": [2.21], "C22–Ru(s)": [2.22], "C24–Ru(s)": [2.19], "C26–Ru(s)": [2.36], "C28–Ru(s)": [2.21]}, "own_bonds_Å": {"Ru1–C2": 2.22, "Ru1–C5": 2.19, "C2–C5": 1.42, "Ru1–C7": 2.19, "C5–C7": 1.43, "Ru1–C9": 2.21, "C7–C9": 1.42, "C12–C16": 1.54, "C16–C19": 1.51, "C19–C20": 1.43, "C20–C22": 1.48, "Ru1–H23": 1.95, "C22–H23": 1.15, "C22–C24": 1.48, "C24–C26": 1.43, "C19–C28": 1.46, "C26–C28": 1.45}, "bader_charge_e": -0.31, "bader_charges_e": {"Ru1": 0.35, "C2": -0.12, "C5": -0.1, "C7": -0.1, "C9": -0.12, "C12": 0.03, "C16": 0.03, "C19": -0.08, "C20": -0.12, "C22": -0.13, "C24": -0.11, "C26": -0.1, "C28": -0.11}, "work_function_eV": {"the_layer_alone": 5.31, "with_it": 4.11}, "wavenumbers_cm-1": "36 38 54 80 83 107 109 123 137 140 144 197 212 282 294 323 333 346 357 416 425 449 463 474 506 552 611 623 702 729 742 757 780 789 823 851 854 874 883 904 914 917 922 925 950 1004 1020 1029 1036 1037 1080 1120 1148 1165 1202 1227 1234 1273 1323 1334 1350 1358 1362 1365 1389 1418 1428 1440 1445 1455 1458 2370 2568 2944 2945 3011 3021 3022 3027 3031 3035 3038 3049 3052 3068 3109 3112", "to_the_nearest_spectators_Å": ["H27–H(l) 2.42", "H3–H(l) 2.48", "H10–H(l) 2.56"], "structure_Å": "Ru1 0.00 0.00 2.05; C2 -1.28 -1.47 3.11; H3 -0.83 -2.45 2.95; H4 -2.36 -1.44 2.95; C5 -0.72 -0.55 4.04; H6 -1.34 0.16 4.58; C7 0.70 -0.40 4.08; H8 1.12 0.42 4.66; C9 1.51 -1.15 3.19; H10 1.30 -2.21 2.99; H11 2.56 -0.88 3.09; C12 2.42 6.01 4.12; H13 2.19 5.17 4.79; H14 1.63 6.77 4.23; H15 3.37 6.46 4.44; C16 2.53 5.52 2.67; H17 3.40 4.85 2.56; H18 2.76 6.44 2.05; C19 1.28 4.83 2.17; C20 1.26 3.40 2.14; H21 2.14 2.87 2.50; C22 0.00 2.62 2.05; H23 -0.02 1.79 2.84; C24 -1.24 3.43 2.12; H25 -2.14 2.94 2.49; C26 -1.19 4.86 2.12; H27 -2.09 5.39 2.43; C28 0.05 5.61 2.11; H29 0.04 6.57 2.63; Ru(s) -1.38 -0.82 0.00; Ru(s) 1.37 -0.82 0.00; Ru(s) -0.01 1.60 0.09; Ru(s) 1.41 3.89 -0.01; Ru(s) -1.42 3.89 -0.02; Ru(s) 0.00 6.21 -0.01; H(l) -4.08 5.43 1.05; H(l) -1.42 -3.93 1.05; H(l) 1.33 -3.89 1.06"}, "doubts": ["Some of these results are doubtful; see the notes after them."], "notes_on_the_results": {"doubts": ["Ru(CH2CHCHCH2)(PhEt)* on the clean face is 0.16 eV higher in rev-vdW-DF2 in the lowest pose found with no bond past the usual limit."]}, "run_times": ["a search for a fragment's layers with the learned potential PET-MAD (138 atoms): 2,236 s on 16 vCPUs (AMD EPYC).", "anneals by molecular dynamics, and relaxations with a learned potential, and not DFT (112 atoms): 96 s on one shared H100.", "relaxations with a learned potential, and not DFT, 2 runs (112 to 141 atoms): 1 to 2 s each on one shared H100.", "rev-vdW-DF2 relaxation of a slab in our DFT code, 11 runs (112 to 141 atoms): 59 to 1,387 s each on 16 vCPUs (AMD EPYC, Intel Xeon).", "rev-vdW-DF2 single point on a slab in our DFT code, with a search for lower electronic states, 3 runs (112 atoms): 43 to 752 s each on 16 vCPUs (AMD EPYC).", "a search for a fragment's poses with the learned potential PET-MAD (129 atoms): 1,349 s on 16 vCPUs (AMD EPYC).", "a search for a fragment's poses among spectators with the learned potential PET-MAD (141 atoms): 1,315 s on 16 vCPUs (AMD EPYC).", "a search for spectators' places around a held fragment with the learned potential PET-MAD (141 atoms): 97 s on 16 vCPUs (AMD EPYC).", "r²SCAN+rVV10 single point on a slab in our DFT code, with a search for lower electronic states, 3 runs (112 to 141 atoms): 320 to 1,025 s each on 16 vCPUs (AMD EPYC, Intel Xeon).", "optB88-vdW single point on a slab in our DFT code, with a search for lower electronic states, 3 runs (112 to 141 atoms): 93 to 337 s each on 16 vCPUs (AMD EPYC, Intel Xeon).", "RPBE single point on a slab in our DFT code, with a search for lower electronic states, 3 runs (112 to 141 atoms): 63 to 215 s each on 16 vCPUs (AMD EPYC, Intel Xeon).", "a run of our DFT code that needed more memory, 2 runs (141 atoms): 1,252 to 1,922 s each on 16 vCPUs (AMD EPYC, Intel Xeon).", "rev-vdW-DF2 single point on a slab in our DFT code, with a search for lower electronic states, 2 runs (141 atoms): 648 to 1,600 s each on 32 vCPUs (Intel Xeon).", "rev-vdW-DF2 force constants of an adsorbate by finite differences in our DFT code, 5 runs (141 atoms): 1,103 to 2,202 s each on 16 vCPUs (AMD EPYC, Intel Xeon).", "rev-vdW-DF2 relaxation with a molecule's height held in our DFT code, with the learned potential PET-MAD choosing the steps, 2 runs (141 atoms): 504 to 696 s each on 16 vCPUs (AMD EPYC, Intel Xeon)."]}